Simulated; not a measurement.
{"formula": "Y3Cu2Sn4", "space_group": "C2/m", "property": "optical response and colour of a metal", "method": {"name": "r²SCAN", "program": "dft", "known_error": "In our tests on 21 metals, its reflectance near 633 nm missed the measured one by 4 percentage points in the median, but by 19 to 28 in copper, TiN and AuAl₂, and in an earlier test by 38 in VN."}, "notes": ["The spectrum is that of independent particles, without local fields or spin–orbit coupling. The free electrons' damping isn't calculated, but taken as 0.1 eV. The transitions between bands are smeared by 0.1 eV, and their lifetimes, which would smooth peaks and dips, are left out.", "A reflectance is a flat surface's at normal incidence, and the colour is that of its mirror reflection in daylight. They and ε are means over polarisations. The film is free-standing and has that mean ε, and the sunlight is AM1.5G. The sphere is far smaller than the wavelength, and a value for a range is a mean over photon energy. The dip is the lowest clear local minimum from 390 to 750 nm, and its place is only rough.", "r²SCAN puts the filled d bands of Cu too high, so any transitions from them begin too low, in a true metal by some tenths of an eV.", "The lowest plasmon is taken as the first energy at which ε₁ rises through zero with an ε₂ under 2, or under 5 if that zero is sharp. The strongest peak of energy loss can lie far higher. Over 8 eV ε₁ often grazes zero, so the plasmon can be many eV wide, and another zero could have counted. Its energy hasn't been tested against measurement."], "values": {"unscreened_plasma_energy_of_free_electrons_eV": 3.1, "least_unscreened_plasma_energy_over_polarisations_eV": 2.42, "polarisation_of_plasmon_and_onset": "in the direction in which the crystal conducts best", "lowest_plasmon_eV": 13.55, "interband_onset_eV": null, "reflectance_percent": {"450 nm": 46, "550 nm": 49, "633 nm": 50, "650 nm": 51}, "permittivity_at_633_nm": {"ε1": 2.8, "ε2": 18}, "dip_in_reflectance": {"wavelength_nm": 440, "reflectance_percent": 46}, "interband_ε2": {"0.5 eV": 40, "0.75 eV": 28, "1 eV": 27, "1.25 eV": 24, "1.5 eV": 24, "2 eV": 18, "3 eV": 14, "5 eV": 8.0}, "colour_CIELAB": {"L*": 76, "a*": -1, "b*": 3, "C*": 3}, "sunlight_absorbed_by_an_opaque_piece_percent": 48, "daylight_through_a_10_nm_film_percent": 26, "width_of_hyperbolic_range_eV": 0.0, "absorption_of_a_small_sphere_in_water_um2_per_um3": {"400 to 700 nm": 15, "700 to 1350 nm": 5.3}, "mean_interband_ε2_from_800_to_2500_nm": 27}, "structure": {"cell": {"a": 11.398, "b": 4.497, "c": 8.646, "beta": 105.53}, "sites": [["Y", "2a", 0, 0, 0], ["Y", "4i", 0.343, 0, 0.3336], ["Cu", "4i", 0.4126, 0, 0.729], ["Sn", "4i", 0.0745, 0, 0.3908], ["Sn", "4i", 0.2887, 0, 0.9278]], "relaxed_in": "r²SCAN", "starting_structure": "a guess, made by putting other elements into a known structure and scaling its cell"}, "ground_state": {"method": "r²SCAN", "program": "dft", "energy_above_hull_meV_per_atom": 92, "magnetic_order": "none"}, "notes_on_the_results": {"notes": ["The free electrons' plasma energy is 3.10 eV (3.4 along b, 3.3 at 32° from a and 2.4 at 48° from c). The plasmon is given for light polarised in the direction in which the crystal conducts best. That polarisation's ε₁ first rises through zero at 0.72 eV, but with an ε₂ of 30 that is too damped to count as a plasmon. The lowest zero that is sharp, or has little loss, is the plasmon at 13.55 eV.", "For light polarised in the direction in which the crystal conducts best, the ε₂ of the transitions between bands is already over 1 at 0.3 eV, the lowest energy that is looked at, so no onset is given. A clear window, in which it stays under 1 just above the plasmon, is looked for only where the plasmon lies under 5 eV.", "At 633 nm, depending on the polarisation, the reflectance runs from 47 to 54%, a contrast of 7 points.", "The absorption of a small sphere of it in water has no strong, clear peak between 0.5 and 5 eV, but rises to 60 μm² per μm³ by 5 eV. The sphere's plasmon needs ε₁ near −3.5 and a small ε₂.", "From 2.20 eV to 3.61 eV, ε₁ is negative for one polarisation and positive for another, and that is the widest of several such stretches. But to count as hyperbolic it has to be larger in size than ε₂ in both, and no such range is 0.05 eV wide. Within that stretch it comes nearest at 3.32 eV, where ε is −1.5 + 10i at 42° from a and 2.7 + 17i along b."]}, "run_times": {"this_property": ["r²SCAN single point with independent-particle optics (9 atoms, 300 k-points, 140 bands, k·p interpolation between the k-points): 4.0 min on 4 vCPUs (Intel Xeon)."]}}